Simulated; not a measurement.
{"formula": "Ba8AgGa2", "space_group": "C2/m", "property": "magnetic moments under pressure", "method": {"name": "r²SCAN, from cells of slightly less and more volume with the shape and atoms relaxed, at 0 K", "program": "dft", "known_error": "In our tests of r²SCAN on three strongly magnetic metals, the net moment's fall with pressure was within 12% of the measured one in two of them, but three times too small in YFe₂, and in 29 crystals whose d ln m/d ln V was 1 or more, another meta-GGA found no magnetic order in half, and typically differed by a factor of two in the rest."}, "notes": ["The remaining notes are on the crystal's structure and ground state.", "r²SCAN can give a metal moments that are too large, or that the real one lacks, and can choose the wrong order."], "caution": "The crystal's structure or ground state is in some doubt; see the notes after the results.", "values": {"log_moment_slope_with_log_volume": 1.3, "hydrostatic_bulk_modulus_GPa": 13.5}, "structure": {"cell": {"a": 21.624, "b": 5.703, "c": 8.143, "beta": 102.56}, "sites": [["Ba", "4i", 0.0944, 0, 0.438], ["Ba", "4i", 0.1683, 0, 0.9676], ["Ba", "4i", 0.2875, 0, 0.6743], ["Ba", "4i", 0.4555, 0, 0.1985], ["Ag", "2a", 0, 0, 0], ["Ga", "4i", 0.3075, 0, 0.277]], "relaxed_in": "r²SCAN", "starting_structure": "a calculated one from the Alexandria database"}, "ground_state": {"method": "r²SCAN", "program": "dft", "energy_above_hull_meV_per_atom": 10, "magnetic_order": "ferrimagnetic", "kind_of_order_is_decided_in_this_method": false}, "notes_on_the_results": {"notes": ["With 2% less and more volume (steps of 0.02 in ln V), and the shape and atoms relaxed, in the same magnetic order, the pressure changes by +0.28 and −0.26 GPa, which is a bulk modulus of 13.5 GPa. Each 1% of volume changes a by 0.43%, b by 0.22% and c by 0.30%, and the angles too.", "The integral of the spin density's size, which is 0.22 μB per atom, changes by −2.56% when squeezed and by +2.66% when stretched, so d ln m/d ln V is 1.30. The net moment changes by +0.011 and −0.009 μB per formula unit.", "The remaining notes are on the crystal's structure and ground state.", "The magnetic order is undecided, since a rougher run with opposed spins, which are slight within the atomic spheres, ended near or below parallel spins and wasn't followed up.", "A distortion to a lower symmetry shifts atoms by up to 0.02 Å, which is averaged out in the structure that is given."]}, "run_times": {"this_property": ["r²SCAN relaxation in a fixed cell, 9 runs (22 atoms, 100 k-points, spin-polarised): from 5.8 min (1 step) to 18 min (3 steps) on 16 vCPUs (Intel Xeon), summing to 98 min."]}}